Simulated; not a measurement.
{"material": "amorphous Mg₀.₇Sc₀.₃O₁.₁₅ on monolayer WSe₂", "family": "amorphous insulators on monolayer channels", "design": {"channel": "WSe2", "host": "Mg", "guest": "Sc", "share": 0.3, "nitrogen": 0}, "what": "one periodic stack of amorphous Mg₀.₇Sc₀.₃O₁.₁₅ and monolayer WSe₂, with two interfaces", "formula": "Mg47Sc20W12H8O81Se24", "method": "A stack is periodic, with one perfect trigonal prismatic sheet of 12 formula units between the two faces of a film of the insulator. The film was melted and quenched alone by the learned potential PET-MAD, with every mass set to 25 u, and four hydrogens on each face, which extra anions balance (two H₂O in an oxide). Restraints kept it within 21 Å, the anions apart, and each hydrogen on an anion near its face. That potential, with D3's dispersion, laid the sheet on the film and set the stack's height. Then r²SCAN+rVV10 relaxed its atoms for up to about eight steps at Γ, and r²SCAN at one other k-point lined up the sheet and the film's middle by the potentials at their atoms. The insulator's edges are medians over 6 cells of the glass alone, which PET-MAD quenched and r²SCAN relaxed. They are from PBE0 with 1/ε∞ of exact exchange, in one snapshot of PET-MAD's zero-point and 300 K vibrations. The sheet is cut from the 2H crystal, as r²SCAN+rVV10 relaxes that. Its edges are the free sheet's in HSE06, each moved as spin–orbit coupling moves r²SCAN's. The code is our DFT code, but for the crystal, the spin–orbit shifts and the glass's ε∞, which are VASP's.", "check_against_measurements": {"summary": "This method failed its check, against 20 barriers for holes by photoemission on MoS₂ and WS₂ of one or more layers. A change of insulator was 1.31 eV off (root mean square), where 0.5 was allowed and predicting no change gives 1.28. The values were 1.0 eV off, and the worst, one each of TiO₂ and ZnO, 2.5 eV. Three changes of channel on silica were 0.95 eV off, against 0.57. Six conduction edges by internal photoemission were from 0.4 eV too low to 1.4 eV too high. These figures are from before hydrogen was tethered to the anions in the melt. The channel's gap, which the barrier for electrons subtracts, is unchecked, as are the density, the permittivity and the bonds.", "properties": {}}, "caveats": ["The barriers rest on the dipoles of the film's faces, which the potential and the assumed amount of hydrogen set, and the standard errors leave that out. The potential feels no long-range field, and nothing keeps a film unpolarised. So a stack's barriers are for the film's middle, between faces whose own can differ by 2 eV. An insulator that is grown on a sheet may meet it quite differently, and its screening of the sheet's gap isn't included.", "A stack has a gap if r²SCAN gives it over 0.3 eV at its one k-point. The others are averaged in, and the mean is unsound if they are the majority.", "By our own rule, a cell is partly crystallised if its cations' strongest Bragg peak is over half a perfect crystal's. Glassy ones have 0.15 to 0.4 of it, and some lie between.", "The hybrid's gaps of these glasses can miss those of real films by about 2 eV either way. Silica's is 9.9 eV against a measured 8.9 (Afanas'ev and Stesmans, 2000).", "The quick quench leaves defects in some films, such as molecules of water, or silicon with under four anions."], "this_stack": {"electron_barrier_ev": 2.461, "hole_barrier_ev": 1.584, "r2scan_gap_at_one_k_point_ev": 1.978}, "mean_of_all_stacks": {"electron_barrier_ev": 2.326, "hole_barrier_ev": 1.719, "percent_with_a_gap": 100.0}, "partly_crystallised": false, "strongest_bragg_peak_of_the_cations": 0.423, "closest_pair_across_without_hydrogen": {"atoms": "Se–O", "angstrom": 2.99}, "hydrogens_on_no_anion": 0, "oxygens_with_two_or_more_hydrogens": 0, "quench_ps": 14.4, "structure_from_learned_potential": {"lattice_angstrom": [[11.424, 0.0, 0.0], [-5.712, 9.894, 0.0], [0.0, 0.0, 25.493]], "sites_fractional": [["W", 0.1754, 0.6959, 0.062], ["Se", 0.8425, 0.3625, 0.9967], ["Se", 0.8415, 0.3614, 0.1273], ["W", 0.3429, 0.0283, 0.0619], ["Se", 0.0078, 0.6945, 0.9972], ["Se", 0.009, 0.695, 0.1276], ["W", 0.1759, 0.1947, 0.0621], ["Se", 0.8409, 0.8615, 0.9979], ["Se", 0.8423, 0.8625, 0.1276], ["W", 0.3414, 0.5278, 0.0621], ["Se", 0.0094, 0.1953, 0.9971], ["Se", 0.0089, 0.1951, 0.1269], ["W", 0.509, 0.8649, 0.0611], ["Se", 0.1748, 0.5284, 0.9976], ["Se", 0.1757, 0.5291, 0.1274], ["W", 0.5089, 0.3612, 0.0622], ["Se", 0.1759, 0.0282, 0.9971], ["Se", 0.1762, 0.0279, 0.1272], ["W", 0.6763, 0.6949, 0.0625], ["Se", 0.3424, 0.3617, 0.9968], ["Se", 0.3416, 0.3611, 0.1272], ["W", 0.8416, 0.0291, 0.0622], ["Se", 0.5106, 0.6952, 0.9977], ["Se", 0.5085, 0.6987, 0.1252], ["W", 0.6756, 0.1955, 0.0617], ["Se", 0.341, 0.8616, 0.9959], ["Se", 0.3426, 0.8622, 0.1271], ["W", 0.8418, 0.5283, 0.0624], ["Se", 0.5087, 0.1952, 0.9965], ["Se", 0.5092, 0.1945, 0.1272], ["W", 0.0089, 0.8615, 0.0624], ["Se", 0.6755, 0.5284, 0.997], ["Se", 0.6747, 0.5277, 0.1276], ["W", 0.0081, 0.3619, 0.0623], ["Se", 0.6768, 0.0301, 0.9962], ["Se", 0.6749, 0.0292, 0.1272], ["Mg", 0.0194, 0.5575, 0.7253], ["O", 0.2805, 0.0191, 0.4678], ["Mg", 0.6785, 0.605, 0.5912], ["O", 0.1765, 0.4496, 0.3906], ["Sc", 0.2104, 0.6293, 0.5498], ["Mg", 0.6419, 0.7492, 0.692], ["O", 0.9987, 0.6894, 0.7697], ["O", 0.6451, 0.3072, 0.5923], ["O", 0.9204, 0.2607, 0.4512], ["Sc", 0.9741, 0.6616, 0.5227], ["O", 0.3376, 0.1233, 0.6106], ["Mg", 0.0809, 0.3691, 0.621], ["O", 0.5869, 0.6978, 0.6187], ["Mg", 0.2738, 0.9878, 0.5488], ["O", 0.4955, 0.5114, 0.4229], ["O", 0.4471, 0.5792, 0.7919], ["O", 0.4825, 0.0498, 0.5531], ["Mg", 0.5355, 0.1247, 0.63], ["Sc", 0.481, 0.9155, 0.501], ["Sc", 0.9047, 0.1321, 0.5191], ["Mg", 0.6426, 0.4863, 0.4686], ["O", 0.3311, 0.3577, 0.5742], ["Sc", 0.8715, 0.0183, 0.766], ["Sc", 0.6308, 0.2283, 0.5207], ["Sc", 0.6498, 0.6367, 0.3645], ["Mg", 0.243, 0.0162, 0.6732], ["O", 0.2473, 0.5479, 0.6123], ["Mg", 0.7783, 0.2452, 0.7222], ["O", 0.9491, 0.904, 0.7908], ["O", 0.0746, 0.6771, 0.8666], ["Mg", 0.946, 0.3886, 0.5161], ["O", 0.9957, 0.5134, 0.5794], ["Mg", 0.8505, 0.9014, 0.8621], ["O", 0.0662, 0.0995, 0.2481], ["O", 0.3978, 0.926, 0.3488], ["O", 0.8361, 0.971, 0.5781], ["O", 0.8037, 0.447, 0.491], ["O", 0.5446, 0.4537, 0.6433], ["Sc", 0.194, 0.6095, 0.8486], ["Mg", 0.9097, 0.5455, 0.8291], ["O", 0.2042, 0.2314, 0.4551], ["Sc", 0.8571, 0.0872, 0.646], ["Mg", 0.616, 0.3354, 0.3515], ["O", 0.5381, 0.1404, 0.8141], ["Mg", 0.028, 0.6873, 0.6334], ["Sc", 0.514, 0.6725, 0.4681], ["Sc", 0.434, 0.3895, 0.2648], ["O", 0.6433, 0.0134, 0.641], ["O", 0.076, 0.4069, 0.8729], ["O", 0.7623, 0.3072, 0.3777], ["O", 0.5098, 0.3124, 0.5011], ["O", 0.0517, 0.8663, 0.6658], ["Mg", 0.4461, 0.1519, 0.7456], ["Sc", 0.0296, 0.9673, 0.3101], ["O", 0.9, 0.2845, 0.6608], ["O", 0.3593, 0.6532, 0.8937], ["O", 0.9195, 0.0121, 0.4613], ["O", 0.2505, 0.9479, 0.7996], ["Mg", 0.0656, 0.25, 0.4112], ["O", 0.1745, 0.932, 0.3175], ["O", 0.2848, 0.3976, 0.2992], ["O", 0.174, 0.69, 0.686], ["Mg", 0.5206, 0.8574, 0.3675], ["Sc", 0.0694, 0.8386, 0.8265], ["Mg", 0.774, 0.1985, 0.3175], ["O", 0.7614, 0.5485, 0.4004], ["O", 0.8721, 0.5226, 0.676], ["Mg", 0.158, 0.2346, 0.7099], ["Mg", 0.1967, 0.1734, 0.5951], ["O", 0.0738, 0.5734, 0.4807], ["O", 0.5534, 0.3891, 0.7607], ["O", 0.7204, 0.6523, 0.7267], ["Sc", 0.7052, 0.1143, 0.8275], ["O", 0.8656, 0.8138, 0.345], ["Mg", 0.683, 0.4582, 0.6965], ["Sc", 0.8871, 0.4672, 0.4185], ["Mg", 0.3853, 0.0779, 0.3131], ["Mg", 0.9401, 0.7257, 0.3916], ["Mg", 0.5, 0.7444, 0.8389], ["Sc", 0.6115, 0.8659, 0.5883], ["Mg", 0.7406, 0.1523, 0.4194], ["O", 0.3463, 0.7666, 0.8001], ["O", 0.9947, 0.8823, 0.8936], ["O", 0.293, 0.1767, 0.7168], ["O", 0.7031, 0.055, 0.7551], ["Mg", 0.8365, 0.9569, 0.3871], ["Mg", 0.371, 0.2204, 0.4468], ["O", 0.8518, 0.0749, 0.8431], ["Sc", 0.2481, 0.3732, 0.5099], ["Mg", 0.2217, 0.6107, 0.4331], ["O", 0.6049, 0.1993, 0.2911], ["Mg", 0.965, 0.9002, 0.6035], ["O", 0.5506, 0.94, 0.8697], ["Sc", 0.3244, 0.5884, 0.7434], ["O", 0.0679, 0.1836, 0.641], ["Mg", 0.2128, 0.7835, 0.3281], ["O", 0.0272, 0.1102, 0.3547], ["O", 0.0451, 0.6278, 0.3741], ["O", 0.5733, 0.0827, 0.4557], ["O", 0.1023, 0.0156, 0.5509], ["O", 0.0075, 0.2027, 0.7522], ["Mg", 0.0053, 0.3205, 0.8058], ["O", 0.6156, 0.239, 0.6983], ["Mg", 0.0847, 0.4934, 0.3288], ["Mg", 0.3996, 0.5131, 0.6256], ["O", 0.4669, 0.5634, 0.2285], ["O", 0.6449, 0.6295, 0.5147], ["Mg", 0.1006, 0.0119, 0.474], ["Mg", 0.3323, 0.7362, 0.6445], ["Sc", 0.8018, 0.8215, 0.4932], ["Mg", 0.4252, 0.3686, 0.7085], ["O", 0.715, 0.0246, 0.363], ["Mg", 0.6455, 0.337, 0.8105], ["O", 0.4927, 0.6729, 0.3411], ["Sc", 0.6352, 0.5909, 0.799], ["O", 0.4071, 0.7912, 0.5714], ["O", 0.4659, 0.7537, 0.6995], ["O", 0.8758, 0.7064, 0.5803], ["O", 0.9636, 0.313, 0.3024], ["Mg", 0.0881, 0.2494, 0.2954], ["O", 0.8258, 0.3273, 0.7988], ["Mg", 0.4025, 0.9536, 0.8337], ["O", 0.3646, 0.1864, 0.2542], ["O", 0.796, 0.2093, 0.5449], ["Mg", 0.354, 0.4771, 0.3706], ["O", 0.386, 0.9741, 0.6999], ["O", 0.6951, 0.7794, 0.4242], ["O", 0.411, 0.7807, 0.4372], ["Mg", 0.4061, 0.024, 0.4129], ["Mg", 0.9181, 0.7857, 0.7258], ["Mg", 0.2464, 0.8199, 0.7448], ["O", 0.6281, 0.8681, 0.5089], ["O", 0.3141, 0.5658, 0.4957], ["Mg", 0.547, 0.9527, 0.7087], ["O", 0.5761, 0.4657, 0.3159], ["Mg", 0.8287, 0.3833, 0.6195], ["O", 0.4387, 0.1948, 0.3789], ["O", 0.2258, 0.6441, 0.2919], ["O", 0.0684, 0.3109, 0.5432], ["O", 0.2993, 0.4324, 0.6969], ["O", 0.6781, 0.7638, 0.8384], ["Mg", 0.367, 0.6094, 0.2795], ["O", 0.9566, 0.7877, 0.4667], ["O", 0.1249, 0.5083, 0.7766], ["O", 0.1553, 0.7778, 0.5618], ["Mg", 0.4758, 0.3117, 0.5836], ["O", 0.7329, 0.5142, 0.8406], ["O", 0.8188, 0.9277, 0.693], ["H", 0.2739, 0.1393, 0.2401], ["H", 0.5986, 0.2143, 0.2544], ["H", 0.042, 0.0932, 0.2117], ["H", 0.5456, 0.6258, 0.2092], ["H", 0.9895, 0.8284, 0.9233], ["H", 0.3558, 0.5789, 0.9127], ["H", 0.5665, 0.9383, 0.9068], ["H", 0.0566, 0.3674, 0.9072]]}, "structure_after_r2scan": {"lattice_angstrom": [[11.424, 0.0, 0.0], [-5.712, 9.894, 0.0], [0.0, 0.0, 25.493]], "sites_fractional": [["W", 0.1817, 0.7301, 0.0648], ["Se", 0.8484, 0.3985, 0.9984], ["Se", 0.8471, 0.3966, 0.1302], ["W", 0.3474, 0.0638, 0.0635], ["Se", 0.0144, 0.7287, 0.0003], ["Se", 0.0143, 0.7304, 0.1302], ["W", 0.1806, 0.2292, 0.0634], ["Se", 0.8462, 0.8973, 0.9992], ["Se", 0.8474, 0.8977, 0.1301], ["W", 0.3469, 0.5639, 0.0642], ["Se", 0.0133, 0.2305, 0.999], ["Se", 0.0146, 0.2308, 0.1293], ["W", 0.5143, 0.8987, 0.0635], ["Se", 0.1804, 0.5641, 0.9988], ["Se", 0.1813, 0.5637, 0.1305], ["W", 0.5142, 0.3974, 0.0638], ["Se", 0.1796, 0.0621, 0.9978], ["Se", 0.1817, 0.0636, 0.1291], ["W", 0.6804, 0.7306, 0.0646], ["Se", 0.3473, 0.3974, 0.9982], ["Se", 0.3457, 0.3951, 0.1289], ["W", 0.8465, 0.0639, 0.0643], ["Se", 0.515, 0.7309, 0.9987], ["Se", 0.5132, 0.733, 0.1289], ["W", 0.6816, 0.2314, 0.0638], ["Se", 0.3462, 0.8963, 0.9981], ["Se", 0.3484, 0.8985, 0.1296], ["W", 0.8466, 0.5629, 0.0648], ["Se", 0.5145, 0.231, 0.9981], ["Se", 0.5145, 0.2305, 0.1291], ["W", 0.0139, 0.8971, 0.0643], ["Se", 0.6815, 0.5649, 0.9986], ["Se", 0.6798, 0.563, 0.1299], ["W", 0.0143, 0.3983, 0.0645], ["Se", 0.6817, 0.0651, 0.9981], ["Se", 0.6802, 0.0645, 0.1296], ["Mg", 0.0118, 0.5364, 0.724], ["O", 0.2832, 0.0178, 0.467], ["Mg", 0.6797, 0.598, 0.5905], ["O", 0.1759, 0.4481, 0.3878], ["Sc", 0.2113, 0.625, 0.5474], ["Mg", 0.6364, 0.7326, 0.6918], ["O", 0.9985, 0.6719, 0.7696], ["O", 0.6469, 0.3086, 0.593], ["O", 0.9216, 0.2596, 0.4522], ["Sc", 0.9757, 0.6604, 0.5228], ["O", 0.3393, 0.1142, 0.6118], ["Mg", 0.0984, 0.3593, 0.6266], ["O", 0.5869, 0.6897, 0.6172], ["Mg", 0.2757, 0.9817, 0.5485], ["O", 0.4988, 0.5121, 0.421], ["O", 0.4431, 0.553, 0.7763], ["O", 0.4865, 0.0491, 0.5519], ["Mg", 0.5414, 0.1203, 0.6273], ["Sc", 0.4861, 0.9153, 0.5001], ["Sc", 0.9039, 0.1314, 0.5198], ["Mg", 0.6449, 0.4845, 0.4679], ["O", 0.3278, 0.3481, 0.5751], ["Sc", 0.8622, 0.9963, 0.7653], ["Sc", 0.6322, 0.2296, 0.52], ["Sc", 0.6529, 0.6369, 0.3644], ["Mg", 0.2446, 0.0121, 0.6753], ["O", 0.2505, 0.5442, 0.6085], ["Mg", 0.7765, 0.2285, 0.7224], ["O", 0.9361, 0.879, 0.7919], ["O", 0.0628, 0.6501, 0.8691], ["Mg", 0.9473, 0.3875, 0.5165], ["O", 0.9937, 0.5153, 0.5779], ["Mg", 0.8347, 0.8781, 0.8609], ["O", 0.069, 0.1008, 0.2481], ["O", 0.4026, 0.9275, 0.3476], ["O", 0.835, 0.9656, 0.5768], ["O", 0.8035, 0.4431, 0.4898], ["O", 0.5359, 0.4469, 0.6467], ["Sc", 0.1856, 0.5873, 0.8486], ["Mg", 0.9062, 0.5203, 0.8272], ["O", 0.2048, 0.2298, 0.4562], ["Sc", 0.8552, 0.0765, 0.6455], ["Mg", 0.6217, 0.3382, 0.3513], ["O", 0.5317, 0.1233, 0.8139], ["Mg", 0.0208, 0.6727, 0.6321], ["Sc", 0.5163, 0.6707, 0.4677], ["Sc", 0.4401, 0.394, 0.2637], ["O", 0.6416, 0.0064, 0.6406], ["O", 0.075, 0.3848, 0.8739], ["O", 0.7698, 0.3087, 0.3759], ["O", 0.5106, 0.3117, 0.5012], ["O", 0.0555, 0.8534, 0.6679], ["Mg", 0.4524, 0.1548, 0.7433], ["Sc", 0.0344, 0.97, 0.3104], ["O", 0.9063, 0.2764, 0.6621], ["O", 0.3581, 0.6226, 0.8889], ["O", 0.9211, 0.0118, 0.4617], ["O", 0.2328, 0.9205, 0.8058], ["Mg", 0.0683, 0.2497, 0.4121], ["O", 0.1805, 0.9356, 0.3147], ["O", 0.29, 0.4008, 0.2972], ["O", 0.1773, 0.6653, 0.6894], ["Mg", 0.5246, 0.8577, 0.3668], ["Sc", 0.0528, 0.811, 0.8306], ["Mg", 0.7788, 0.2003, 0.3153], ["O", 0.7637, 0.5477, 0.3993], ["O", 0.8679, 0.5088, 0.6754], ["Mg", 0.149, 0.2151, 0.7097], ["Mg", 0.198, 0.1619, 0.5945], ["O", 0.0737, 0.5697, 0.479], ["O", 0.5523, 0.3708, 0.7614], ["O", 0.7195, 0.638, 0.7259], ["Sc", 0.6969, 0.0939, 0.8274], ["O", 0.8714, 0.8161, 0.3448], ["Mg", 0.6722, 0.4332, 0.6934], ["Sc", 0.8919, 0.4674, 0.4185], ["Mg", 0.3907, 0.0811, 0.3122], ["Mg", 0.9419, 0.7248, 0.3916], ["Mg", 0.487, 0.7176, 0.8308], ["Sc", 0.6104, 0.858, 0.588], ["Mg", 0.7446, 0.1536, 0.4178], ["O", 0.3334, 0.74, 0.7977], ["O", 0.968, 0.851, 0.897], ["O", 0.295, 0.1765, 0.7188], ["O", 0.6966, 0.0361, 0.7549], ["Mg", 0.8391, 0.9567, 0.3874], ["Mg", 0.3722, 0.2192, 0.4466], ["O", 0.8419, 0.0529, 0.8434], ["Sc", 0.2475, 0.3693, 0.5114], ["Mg", 0.2231, 0.6095, 0.4312], ["O", 0.6086, 0.2014, 0.2897], ["Mg", 0.967, 0.8961, 0.606], ["O", 0.5394, 0.9155, 0.866], ["Sc", 0.3053, 0.5795, 0.7376], ["O", 0.0631, 0.1584, 0.6406], ["Mg", 0.2176, 0.7861, 0.3263], ["O", 0.0312, 0.1131, 0.3548], ["O", 0.0483, 0.6285, 0.3729], ["O", 0.5793, 0.0847, 0.4553], ["O", 0.1026, 0.0046, 0.5511], ["O", 0.9989, 0.1808, 0.7526], ["Mg", 0.9985, 0.2973, 0.8072], ["O", 0.6167, 0.2234, 0.6966], ["Mg", 0.0852, 0.4949, 0.326], ["Mg", 0.3996, 0.506, 0.625], ["O", 0.4793, 0.5731, 0.2264], ["O", 0.6482, 0.6281, 0.5139], ["Mg", 0.1015, 0.0078, 0.4743], ["Mg", 0.3302, 0.7303, 0.642], ["Sc", 0.8031, 0.8221, 0.4938], ["Mg", 0.4155, 0.3822, 0.7204], ["O", 0.7199, 0.0258, 0.3615], ["Mg", 0.6416, 0.3202, 0.8134], ["O", 0.4959, 0.6738, 0.3396], ["Sc", 0.6367, 0.5743, 0.7966], ["O", 0.4093, 0.7888, 0.5691], ["O", 0.4621, 0.7438, 0.6967], ["O", 0.8777, 0.7025, 0.5813], ["O", 0.9668, 0.3156, 0.2972], ["Mg", 0.092, 0.2519, 0.2951], ["O", 0.819, 0.3065, 0.8006], ["Mg", 0.3949, 0.9346, 0.8304], ["O", 0.369, 0.1909, 0.2529], ["O", 0.7982, 0.2117, 0.5474], ["Mg", 0.3558, 0.4784, 0.3695], ["O", 0.3759, 0.9608, 0.7051], ["O", 0.6966, 0.7793, 0.4233], ["O", 0.4141, 0.78, 0.4365], ["Mg", 0.4112, 0.0252, 0.4123], ["Mg", 0.9163, 0.7663, 0.7262], ["Mg", 0.2257, 0.8024, 0.7458], ["O", 0.6313, 0.8658, 0.5083], ["O", 0.314, 0.5605, 0.4933], ["Mg", 0.5398, 0.9421, 0.7077], ["O", 0.5821, 0.4679, 0.3139], ["Mg", 0.833, 0.3716, 0.6178], ["O", 0.4434, 0.1967, 0.3785], ["O", 0.228, 0.6457, 0.2887], ["O", 0.0688, 0.3061, 0.5454], ["O", 0.2693, 0.4139, 0.6917], ["O", 0.6637, 0.7403, 0.8359], ["Mg", 0.3709, 0.6114, 0.2783], ["O", 0.9569, 0.7853, 0.4667], ["O", 0.1111, 0.486, 0.778], ["O", 0.1588, 0.7734, 0.5615], ["Mg", 0.4742, 0.3062, 0.5871], ["O", 0.7339, 0.5006, 0.8408], ["O", 0.8143, 0.9134, 0.6912], ["H", 0.2759, 0.1428, 0.241], ["H", 0.6031, 0.2207, 0.2533], ["H", 0.0401, 0.091, 0.2123], ["H", 0.5723, 0.6421, 0.2224], ["H", 0.947, 0.7799, 0.9218], ["H", 0.3543, 0.5459, 0.906], ["H", 0.5485, 0.8939, 0.9017], ["H", 0.0583, 0.343, 0.9078]]}, "definitions": "The barrier for holes is the channel's valence edge less the insulator's, and that for electrons is the insulator's conduction edge less the channel's. By our own rule, the glass's valence edge passes over one filled level for every 20 anions, which in oxides usually puts it 0.2 to 0.7 eV under the highest, and with nitrogen can put it further. Its conduction edge passes over up to as many empty levels that are spread over fewer than ten atoms.", "run_times": ["r²SCAN and HSE06 on the channel in our DFT code, 2 runs (3 to 12 atoms): 24 to 45 s each on 16 vCPUs (AMD EPYC, Intel Xeon).", "melt, quench and vibrations of the glass with PET-MAD, 6 runs (129 atoms): 1,053 to 1,224 s each on 4 vCPUs (Intel Xeon).", "r²SCAN relaxation of the glass in our DFT code, 6 runs (129 atoms): 95 to 346 s each on 16 vCPUs (AMD EPYC, Intel Xeon).", "levels of the glass in our DFT code, once with HSE06 and twice with dielectric-dependent PBE0, 6 runs (129 atoms): 349 to 527 s each on 16 vCPUs (AMD EPYC).", "melt and quench of the film with PET-MAD, 16 runs (156 atoms): 1,357 to 3,594 s each on 4 vCPUs (AMD EPYC, Intel Xeon).", "relaxation of the sheet on the film with PET-MAD and D3, 16 runs (192 atoms): 542 to 952 s each on 4 vCPUs (AMD EPYC).", "r²SCAN+rVV10 relaxation of the stack in our DFT code, 16 runs (192 atoms): 79 to 324 s each on 16 vCPUs (AMD EPYC, Intel Xeon)."]}